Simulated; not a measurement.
{"formula": "CaPtZn4", "space_group": "F-43m", "property": "refractive index and optical absorption", "method": {"name": "r²SCAN by independent particles, moved to HSE06's gap, without excitons, local fields, phonons or spin–orbit coupling", "program": "dft", "known_error": "In our tests on 54 crystals with direct gaps over 1.2 eV, it missed the refractive index measured below the gap by 3% on average, while Abbe numbers were about a quarter too high, and absorption near the edge was often only half the measured."}, "notes": ["The onsets share the error of HSE06's gap. In our tests on nine compounds of Pd, Pt or Ir without moments, none an oxide, fluoride or chloride, HSE06 missed the measured gap by 0.3 eV on average, either way.", "The remaining notes are on the crystal's structure and ground state.", "In an intermetallic compound, boride, carbide or silicide of a transition metal, the gap in r²SCAN can be too wide as well as too narrow."], "caution": "Some of these results are doubtful; see the notes after them.", "structure": {"cell": {"a": 7.196}, "sites": [["Ca", "4a", 0, 0, 0], ["Pt", "4c", 0.25, 0.25, 0.25], ["Zn", "16e", 0.6238, 0.6238, 0.6238]], "relaxed_in": "r²SCAN", "starting_structure": "a calculated one from the Alexandria database"}, "values": {"refractive_index_at_long_wavelengths": 5.05, "electronic_permittivity": 25.5, "refractive_index_at_589_nm": 5.57, "abbe_number": null, "onset_of_direct_absorption_at_1_per_μm_eV": 1.25, "onset_above_band_gap_eV": 1.12, "onset_of_direct_absorption_at_10_per_μm_eV": 1.33, "direct_absorption_at_589_nm_per_μm": 85, "efficiency_of_an_ideal_solar_cell_0.5_μm_thick_by_direct_absorption_percent": 0.1}, "ground_state": {"method": "r²SCAN", "program": "dft", "energy_above_hull_meV_per_atom": 37, "magnetic_order": "none"}, "notes_on_the_results": {"notes": ["Every transition is moved up by 0.23 eV, which makes the least direct gap 1.25 eV, as in HSE06. The band gap in HSE06 is 0.14 eV, and without phonons nothing is absorbed between the two.", "The transition across r²SCAN's least direct gap, at W, is allowed: its Kane energy 2|p|²/m is 9.03 eV, as a mean over polarisations. That is summed over the 2 transitions within about 0.03 eV of the lowest.", "Up to 8 eV, the mean ε₂, smoothed by 0.1 eV, has peaks of 48 at 2.0 eV, 14 at 4.6 eV and 8.5 at 5.8 eV.", "Light of 589 nm lies above the direct gap, so the index there is the real part of a complex one, which we haven't tested and which can change fast with the wavelength. The index doesn't rise from 656 nm to 486, where it is 6.89 and 3.99, so it has no Abbe number.", "Sunlight (AM1.5G) offers 69.0 mA/cm² above the band gap of 0.14 eV, of which a film 500 nm thick on a mirror, with no reflection at its front, absorbs 37.4 by direct transitions. With only the radiative loss of a perfect absorber with that gap, a film's efficiency would be 0.1%. With so indirect a gap a real film also absorbs with a phonon's help, as silicon does, and could be far more efficient.", "Spin–orbit coupling, which is left out, widens the band gap by 0.07 eV, but hardly changes the least direct one."]}, "run_times": {"this_property": ["HSE06 single point with band energies (6 atoms, 6×6×6 k-mesh, bands at 2 k-points): 22 s on 16 vCPUs (AMD EPYC).", "r²SCAN single point with independent-particle optics (6 atoms, 9×9×9 k-mesh, 69 bands, k·p interpolation between the k-points): 26 s on 4 vCPUs (AMD EPYC).", "r²SCAN single point with independent-particle optics (6 atoms, 9×9×9 k-mesh, 1 k-point for the optics, 19 empty bands): 11 s on 4 vCPUs (AMD EPYC).", "Together these used 8.3 vCPU-minutes."]}}